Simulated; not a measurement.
{"formula": "CaAg2SbS4", "space_group": "I-4m2", "property": "orbital make-up of the electronic states", "method": {"name": "r²SCAN, with Löwdin's projections of the states", "program": "our DFT code", "known_error": "In our tests on 61 crystals, our DFT code and VASP agreed within 0.05 eV on a centre and 1 point on a share nine times in ten, but another choice of orbitals often changes a share by 10 to 60% of itself, and typically moves a centre by 0.1 eV, or by 0.3 for an early metal's d and 0.7 for a metal's p."}, "notes": ["Our DFT code projects the states on free atoms' orbitals, made orthogonal by Löwdin's method, and our own script averages over energy, so counts and shares are approximate.", "A shell's centre is the mean energy of the middle 80% of its filled states, over all its element's atoms, and its marks are the means around their 10% and 90% points. Its count includes its share of the bonds, so a formally empty shell has one too.", "Energies are from the Fermi level, and states are counted down to −12 eV, or −17 for Sb 5s, Sb 5p and S 3p. A shell may have gaps between its marks, so its centre is a mean and needn't be a level. Weight in a distant band can pull a mark far out, and the centre too.", "Densities of states are of both spins, and are converged to about 5%, except beside narrow peaks and in dips. Those at the Fermi level are averaged over about 0.1 eV, so beside a steep edge they take in its tail.", "The rest of the states lies in shells that aren't named, such as most elements' outer s, or in no orbital, as between the atoms. Most metals' empty p shells aren't projected on, so their neighbours' counts and shares take in part of that weight.", "The empty d shell of Ca is projected on for the shares, and not for the counts.", "The d shell of Ca is wide enough to take in part of the neighbours' states, so its weight at the Fermi level can be too high.", "These states are calculated without spin–orbit coupling, which would split Sb 5p."], "structure": {"cell": {"a": 5.409, "c": 11.47}, "sites": [["Ag", "2a", 0, 0, 0], ["Ag", "2c", 0, 0.5, 0.25], ["Ca", "2b", 0, 0, 0.5], ["Sb", "2d", 0, 0.5, 0.75], ["S", "4e", 0, 0, 0.251], ["S", "4f", 0, 0.5, 0.514]], "relaxed_in": "r²SCAN", "starting_structure": "a calculated one from the Alexandria database"}, "values": {"filled_shells": {"Ag 4d": {"electrons_per_atom": 9.8, "centre_eV": -3.45, "lower_mark_eV": -4.6, "upper_mark_eV": -1.9}, "Sb 5s": {"electrons_per_atom": 1.8, "centre_eV": -8.8, "lower_mark_eV": -13.8, "upper_mark_eV": -1.7}, "Sb 5p": {"electrons_per_atom": 2.3, "centre_eV": null, "lower_mark_eV": null, "upper_mark_eV": -1.6}, "S 3p": {"electrons_per_atom": 4.9, "centre_eV": -2.83, "lower_mark_eV": -5.1, "upper_mark_eV": -0.8}}, "states_at_the_fermi_level_per_eV_per_atom": 0.36, "mean_states_per_eV_per_atom_in_ranges_from_the_fermi_level": {"−1.5 to 0 eV": 0.55, "−0.3 to 0 eV": 0.39, "0 to 0.3 eV": 0.28, "0 to 1.5 eV": 0.13}, "shares_at_the_fermi_level_percent": {"S 3p": 60, "Ag 4d": 18, "Sb 5p": 8, "Sb 5s": 7, "Ca 3d": 2, "the rest": 5}, "states_at_the_fermi_level_per_eV_per_atom_of_its_element": {"Ag 4d": 0.26, "Ca 3d": 0.05, "Sb 5s": 0.2, "Sb 5p": 0.22, "S 3p": 0.42}}, "ground_state": {"method": "r²SCAN", "program": "our DFT code", "energy_above_hull_meV_per_atom": 70, "magnetic_order": "none"}, "notes_on_the_results": {"notes": ["Part of Sb 5p lies far down, among the s bands, which pull its lower mark down to −12.8 eV, and can pull its centre too, which comes out at −5.37 eV, so neither is given as a value.", "Within 1.5 eV of the Fermi level the density of states, per eV and atom and averaged over about 0.1 eV, is highest (0.75) at −1.35 eV. Unaveraged, it is under 0.002, as in a gap or a very light band, from about +0.79 to +1.04 eV."]}, "run_times": {"this_property": ["Our DFT code, r²SCAN single point with density of states, 2 runs (8 atoms, 7×7×7 k-mesh, 14×14×14 k-mesh for the density of states): 19 to 21 s each on 16 vCPUs (AMD EPYC).", "Of these, the runs added for the analysis of the shells (methods run: r²SCAN) used 5.1 vCPU-minutes.", "Of these, the runs added for the analysis of the Fermi level (methods run: r²SCAN) used 5.6 vCPU-minutes.", "A calculation may also rest on runs that weren't added for it."]}}